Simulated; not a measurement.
{"series": "on Ge(100)-(2×1), with one H on each dimer atom: AlL₃ swaps L for the hydrogen of Ge–H", "what_changes": "the ligand L", "about": "These values are gathered from the members' own records, and the series may have further members that aren't given here. A pair of members is compared in the methods that have both. The methods disagree on it if two put it in opposite orders, each by more than any stated margin, and it's otherwise too close to tell if one is within that margin. Signs are counted likewise. A percentage is null where the mean size is within the margin. Agreement between methods doesn't show that they're right.", "quantities": [{"quantity": "the barrier from the lowest earlier minimum on the surface to the saddle, in eV", "methods_and_checks": [{"for": ["Cl (monomer)"], "about": "Plane-wave PAW DFT on slabs in the DFT code, with no zero-point terms. A learned potential proposed the structures, r²SCAN+rVV10 converged them, and any other method is a single point on those. This sort of step hasn't been checked against measurements. Where 17 of our saddles' energies from the gas were set against experiments, mostly for small molecules on silicon and metals, r²SCAN+rVV10 was off by 0.38 eV on average (70% of their mean size), and too low in 16. On the same structures the error was 0.30 eV (55%) in rev-vdW-DF2, 0.28 eV (51%) in RPBE. RPBE has no dispersion term, so can put a state that dispersion binds, as it does a large adsorbed molecule, far too high. The methods' agreement is therefore also counted without it. A value “on a cluster” is a hybrid's on the slab, corrected to the named method on a cluster that is cut from it, and so isn't independent of that hybrid's."}, {"for": ["Me (monomer)"], "about": "Plane-wave PAW DFT on slabs in the DFT code, with no zero-point terms. A learned potential proposed the structures, r²SCAN+rVV10 converged them, and any other method is a single point on those. This sort of step hasn't been checked against measurements. Where 17 of our saddles' energies from the gas were set against experiments, mostly for small molecules on silicon and metals, r²SCAN+rVV10 was off by 0.38 eV on average (70% of their mean size), and too low in 16. On the same structures the error was 0.30 eV (55%) in rev-vdW-DF2, 0.28 eV (51%) in RPBE. RPBE has no dispersion term, so can put a state that dispersion binds, as it does a large adsorbed molecule, far too high. The methods' agreement is therefore also counted without it."}], "members": [{"member": "Cl (monomer)", "r²SCAN+rVV10": 0.83, "CCSD(T) on a cluster": 1.03, "HSE06-D3(BJ)": 0.81, "rev-vdW-DF2": 0.69, "RPBE": 0.69, "ωB97M-V": 0.96}, {"member": "Me (monomer)", "r²SCAN+rVV10": 1.01, "HSE06-D3(BJ)": 1.04, "rev-vdW-DF2": 0.93, "RPBE": 1.03, "ωB97M-V": 1.25}], "agreement": {"margin": 0.03, "all methods but CCSD(T) on a cluster and RPBE": {"on_each_member's_sign": {"agree": 2, "disagree": 0}, "on_each_pair's_order": {"agree": 1, "disagree": 0}}, "all methods": {"on_each_member's_sign": {"agree": 2, "disagree": 0}, "on_each_pair's_order": {"agree": 1, "disagree": 0}}, "HSE06-D3(BJ) against r²SCAN+rVV10": {"on_each_member's_sign": {"agree": 2, "disagree": 0}, "on_each_pair's_order": {"agree": 1, "disagree": 0}, "mean_difference": 0.005, "mean_absolute_difference_as_percent_of_the_mean_size": 2.7, "mean_absolute_difference_in_changes_between_members_as_percent_of_their_mean_size": 27.8}, "rev-vdW-DF2 against r²SCAN+rVV10": {"on_each_member's_sign": {"agree": 2, "disagree": 0}, "on_each_pair's_order": {"agree": 1, "disagree": 0}, "mean_difference": -0.11, "mean_absolute_difference_as_percent_of_the_mean_size": 12.0, "mean_absolute_difference_in_changes_between_members_as_percent_of_their_mean_size": 33.3}, "ωB97M-V against r²SCAN+rVV10": {"on_each_member's_sign": {"agree": 2, "disagree": 0}, "on_each_pair's_order": {"agree": 1, "disagree": 0}, "mean_difference": 0.185, "mean_absolute_difference_as_percent_of_the_mean_size": 20.1, "mean_absolute_difference_in_changes_between_members_as_percent_of_their_mean_size": 61.1}, "RPBE against r²SCAN+rVV10": {"on_each_member's_sign": {"agree": 2, "disagree": 0}, "on_each_pair's_order": {"agree": 1, "disagree": 0}, "mean_difference": -0.06, "mean_absolute_difference_as_percent_of_the_mean_size": 8.7, "mean_absolute_difference_in_changes_between_members_as_percent_of_their_mean_size": 88.9}}}, {"quantity": "the largest rise on the whole way from the reactants to the products, any desorption included, in eV", "methods_and_checks": [{"for": ["Cl (monomer)"], "about": "Plane-wave PAW DFT on slabs in the DFT code, with no zero-point terms. A learned potential proposed the structures, r²SCAN+rVV10 converged them, and any other method is a single point on those. This sort of step hasn't been checked against measurements. Where 17 of our saddles' energies from the gas were set against experiments, mostly for small molecules on silicon and metals, r²SCAN+rVV10 was off by 0.38 eV on average (70% of their mean size), and too low in 16. On the same structures the error was 0.30 eV (55%) in rev-vdW-DF2, 0.28 eV (51%) in RPBE. RPBE has no dispersion term, so can put a state that dispersion binds, as it does a large adsorbed molecule, far too high. The methods' agreement is therefore also counted without it. A value “on a cluster” is a hybrid's on the slab, corrected to the named method on a cluster that is cut from it, and so isn't independent of that hybrid's."}, {"for": ["Me (monomer)"], "about": "Plane-wave PAW DFT on slabs in the DFT code, with no zero-point terms. A learned potential proposed the structures, r²SCAN+rVV10 converged them, and any other method is a single point on those. This sort of step hasn't been checked against measurements. Where 17 of our saddles' energies from the gas were set against experiments, mostly for small molecules on silicon and metals, r²SCAN+rVV10 was off by 0.38 eV on average (70% of their mean size), and too low in 16. On the same structures the error was 0.30 eV (55%) in rev-vdW-DF2, 0.28 eV (51%) in RPBE. RPBE has no dispersion term, so can put a state that dispersion binds, as it does a large adsorbed molecule, far too high. The methods' agreement is therefore also counted without it."}], "members": [{"member": "Cl (monomer)", "r²SCAN+rVV10": 1.6, "CCSD(T) on a cluster": 1.66, "HSE06-D3(BJ)": 1.7, "rev-vdW-DF2": 1.38, "RPBE": 0.73, "ωB97M-V": 1.63}, {"member": "Me (monomer)", "r²SCAN+rVV10": 1.01, "HSE06-D3(BJ)": 1.04, "rev-vdW-DF2": 0.93, "RPBE": 1.32, "ωB97M-V": 1.25}], "agreement": {"margin": 0.03, "all methods but CCSD(T) on a cluster and RPBE": {"on_each_member's_sign": {"agree": 2, "disagree": 0}, "on_each_pair's_order": {"agree": 1, "disagree": 0}}, "all methods": {"on_each_member's_sign": {"agree": 2, "disagree": 0}, "on_each_pair's_order": {"agree": 0, "disagree": 1}}, "HSE06-D3(BJ) against r²SCAN+rVV10": {"on_each_member's_sign": {"agree": 2, "disagree": 0}, "on_each_pair's_order": {"agree": 1, "disagree": 0}, "mean_difference": 0.065, "mean_absolute_difference_as_percent_of_the_mean_size": 5.0, "mean_absolute_difference_in_changes_between_members_as_percent_of_their_mean_size": 11.9}, "rev-vdW-DF2 against r²SCAN+rVV10": {"on_each_member's_sign": {"agree": 2, "disagree": 0}, "on_each_pair's_order": {"agree": 1, "disagree": 0}, "mean_difference": -0.15, "mean_absolute_difference_as_percent_of_the_mean_size": 11.5, "mean_absolute_difference_in_changes_between_members_as_percent_of_their_mean_size": 23.7}, "ωB97M-V against r²SCAN+rVV10": {"on_each_member's_sign": {"agree": 2, "disagree": 0}, "on_each_pair's_order": {"agree": 1, "disagree": 0}, "mean_difference": 0.135, "mean_absolute_difference_as_percent_of_the_mean_size": 10.3, "mean_absolute_difference_in_changes_between_members_as_percent_of_their_mean_size": 35.6}, "RPBE against r²SCAN+rVV10": {"on_each_member's_sign": {"agree": 2, "disagree": 0}, "on_each_pair's_order": {"agree": 0, "disagree": 1}, "mean_difference": -0.28, "mean_absolute_difference_as_percent_of_the_mean_size": 45.2, "mean_absolute_difference_in_changes_between_members_as_percent_of_their_mean_size": 200.0}}}, {"quantity": "the saddle's energy from the gas, in eV", "methods_and_checks": [{"for": ["Cl (monomer)"], "about": "Plane-wave PAW DFT on slabs in the DFT code, with no zero-point terms. A learned potential proposed the structures, r²SCAN+rVV10 converged them, and any other method is a single point on those. This sort of step hasn't been checked against measurements. Where 17 of our saddles' energies from the gas were set against experiments, mostly for small molecules on silicon and metals, r²SCAN+rVV10 was off by 0.38 eV on average (70% of their mean size), and too low in 16. On the same structures the error was 0.30 eV (55%) in rev-vdW-DF2, 0.28 eV (51%) in RPBE. RPBE has no dispersion term, so can put a state that dispersion binds, as it does a large adsorbed molecule, far too high. The methods' agreement is therefore also counted without it. A value “on a cluster” is a hybrid's on the slab, corrected to the named method on a cluster that is cut from it, and so isn't independent of that hybrid's."}, {"for": ["Me (monomer)"], "about": "Plane-wave PAW DFT on slabs in the DFT code, with no zero-point terms. A learned potential proposed the structures, r²SCAN+rVV10 converged them, and any other method is a single point on those. This sort of step hasn't been checked against measurements. Where 17 of our saddles' energies from the gas were set against experiments, mostly for small molecules on silicon and metals, r²SCAN+rVV10 was off by 0.38 eV on average (70% of their mean size), and too low in 16. On the same structures the error was 0.30 eV (55%) in rev-vdW-DF2, 0.28 eV (51%) in RPBE. RPBE has no dispersion term, so can put a state that dispersion binds, as it does a large adsorbed molecule, far too high. The methods' agreement is therefore also counted without it."}], "members": [{"member": "Cl (monomer)", "r²SCAN+rVV10": -0.03, "CCSD(T) on a cluster": 0.15, "HSE06-D3(BJ)": -0.24, "rev-vdW-DF2": -0.1, "RPBE": 0.73, "ωB97M-V": 0.05}, {"member": "Me (monomer)", "r²SCAN+rVV10": 0.43, "HSE06-D3(BJ)": 0.33, "rev-vdW-DF2": 0.41, "RPBE": 1.32, "ωB97M-V": 0.63}], "agreement": {"margin": 0.03, "all methods but CCSD(T) on a cluster and RPBE": {"on_each_member's_sign": {"agree": 1, "disagree": 1}, "on_each_pair's_order": {"agree": 1, "disagree": 0}}, "all methods": {"on_each_member's_sign": {"agree": 1, "disagree": 1}, "on_each_pair's_order": {"agree": 1, "disagree": 0}}, "HSE06-D3(BJ) against r²SCAN+rVV10": {"on_each_member's_sign": {"agree": 1, "disagree": 0, "too_close_to_tell": 1}, "on_each_pair's_order": {"agree": 1, "disagree": 0}, "mean_difference": -0.155, "mean_absolute_difference_as_percent_of_the_mean_size": 67.4, "mean_absolute_difference_in_changes_between_members_as_percent_of_their_mean_size": 23.9}, "rev-vdW-DF2 against r²SCAN+rVV10": {"on_each_member's_sign": {"agree": 1, "disagree": 0, "too_close_to_tell": 1}, "on_each_pair's_order": {"agree": 1, "disagree": 0}, "mean_difference": -0.045, "mean_absolute_difference_as_percent_of_the_mean_size": 19.6, "mean_absolute_difference_in_changes_between_members_as_percent_of_their_mean_size": 10.9}, "ωB97M-V against r²SCAN+rVV10": {"on_each_member's_sign": {"agree": 1, "disagree": 0, "too_close_to_tell": 1}, "on_each_pair's_order": {"agree": 1, "disagree": 0}, "mean_difference": 0.14, "mean_absolute_difference_as_percent_of_the_mean_size": 60.9, "mean_absolute_difference_in_changes_between_members_as_percent_of_their_mean_size": 26.1}, "RPBE against r²SCAN+rVV10": {"on_each_member's_sign": {"agree": 1, "disagree": 0, "too_close_to_tell": 1}, "on_each_pair's_order": {"agree": 1, "disagree": 0}, "mean_difference": 0.825, "mean_absolute_difference_as_percent_of_the_mean_size": 358.7, "mean_absolute_difference_in_changes_between_members_as_percent_of_their_mean_size": 28.3}}}, {"quantity": "the adsorption energy, in eV", "methods_and_checks": [{"for": ["Cl (monomer)"], "about": "Plane-wave PAW DFT on slabs in the DFT code, with no zero-point terms. A learned potential proposed the structures, r²SCAN+rVV10 converged them, and any other method is a single point on those. This sort of step hasn't been checked against measurements. Where 17 of our saddles' energies from the gas were set against experiments, mostly for small molecules on silicon and metals, r²SCAN+rVV10 was off by 0.38 eV on average (70% of their mean size), and too low in 16. On the same structures the error was 0.30 eV (55%) in rev-vdW-DF2, 0.28 eV (51%) in RPBE. RPBE has no dispersion term, so can put a state that dispersion binds, as it does a large adsorbed molecule, far too high. The methods' agreement is therefore also counted without it. A value “on a cluster” is a hybrid's on the slab, corrected to the named method on a cluster that is cut from it, and so isn't independent of that hybrid's."}, {"for": ["Me (monomer)"], "about": "Plane-wave PAW DFT on slabs in the DFT code, with no zero-point terms. A learned potential proposed the structures, r²SCAN+rVV10 converged them, and any other method is a single point on those. This sort of step hasn't been checked against measurements. Where 17 of our saddles' energies from the gas were set against experiments, mostly for small molecules on silicon and metals, r²SCAN+rVV10 was off by 0.38 eV on average (70% of their mean size), and too low in 16. On the same structures the error was 0.30 eV (55%) in rev-vdW-DF2, 0.28 eV (51%) in RPBE. RPBE has no dispersion term, so can put a state that dispersion binds, as it does a large adsorbed molecule, far too high. The methods' agreement is therefore also counted without it."}], "members": [{"member": "Cl (monomer)", "r²SCAN+rVV10": -0.87, "CCSD(T) on a cluster": -0.88, "HSE06-D3(BJ)": -1.05, "rev-vdW-DF2": -0.79, "RPBE": 0.04, "ωB97M-V": -0.91}, {"member": "Me (monomer)", "r²SCAN+rVV10": -0.58, "HSE06-D3(BJ)": -0.71, "rev-vdW-DF2": -0.52, "RPBE": 0.29, "ωB97M-V": -0.63}], "agreement": {"margin": 0.03, "all methods but CCSD(T) on a cluster and RPBE": {"on_each_member's_sign": {"agree": 2, "disagree": 0}, "on_each_pair's_order": {"agree": 1, "disagree": 0}}, "all methods": {"on_each_member's_sign": {"agree": 0, "disagree": 2}, "on_each_pair's_order": {"agree": 1, "disagree": 0}}, "HSE06-D3(BJ) against r²SCAN+rVV10": {"on_each_member's_sign": {"agree": 2, "disagree": 0}, "on_each_pair's_order": {"agree": 1, "disagree": 0}, "mean_difference": -0.155, "mean_absolute_difference_as_percent_of_the_mean_size": 21.4, "mean_absolute_difference_in_changes_between_members_as_percent_of_their_mean_size": 17.2}, "rev-vdW-DF2 against r²SCAN+rVV10": {"on_each_member's_sign": {"agree": 2, "disagree": 0}, "on_each_pair's_order": {"agree": 1, "disagree": 0}, "mean_difference": 0.07, "mean_absolute_difference_as_percent_of_the_mean_size": 9.7, "mean_absolute_difference_in_changes_between_members_as_percent_of_their_mean_size": 6.9}, "ωB97M-V against r²SCAN+rVV10": {"on_each_member's_sign": {"agree": 2, "disagree": 0}, "on_each_pair's_order": {"agree": 1, "disagree": 0}, "mean_difference": -0.045, "mean_absolute_difference_as_percent_of_the_mean_size": 6.2, "mean_absolute_difference_in_changes_between_members_as_percent_of_their_mean_size": 3.4}, "RPBE against r²SCAN+rVV10": {"on_each_member's_sign": {"agree": 0, "disagree": 2}, "on_each_pair's_order": {"agree": 1, "disagree": 0}, "mean_difference": 0.89, "mean_absolute_difference_as_percent_of_the_mean_size": 122.8, "mean_absolute_difference_in_changes_between_members_as_percent_of_their_mean_size": 13.8}}}, {"quantity": "the reaction energy, in eV", "methods_and_checks": [{"for": ["Cl (monomer)"], "about": "Plane-wave PAW DFT on slabs in the DFT code, with no zero-point terms. A learned potential proposed the structures, r²SCAN+rVV10 converged them, and any other method is a single point on those. This sort of step hasn't been checked against measurements. Where 17 of our saddles' energies from the gas were set against experiments, mostly for small molecules on silicon and metals, r²SCAN+rVV10 was off by 0.38 eV on average (70% of their mean size), and too low in 16. On the same structures the error was 0.30 eV (55%) in rev-vdW-DF2, 0.28 eV (51%) in RPBE. RPBE has no dispersion term, so can put a state that dispersion binds, as it does a large adsorbed molecule, far too high. The methods' agreement is therefore also counted without it. A value “on a cluster” is a hybrid's on the slab, corrected to the named method on a cluster that is cut from it, and so isn't independent of that hybrid's."}, {"for": ["Me (monomer)"], "about": "Plane-wave PAW DFT on slabs in the DFT code, with no zero-point terms. A learned potential proposed the structures, r²SCAN+rVV10 converged them, and any other method is a single point on those. This sort of step hasn't been checked against measurements. Where 17 of our saddles' energies from the gas were set against experiments, mostly for small molecules on silicon and metals, r²SCAN+rVV10 was off by 0.38 eV on average (70% of their mean size), and too low in 16. On the same structures the error was 0.30 eV (55%) in rev-vdW-DF2, 0.28 eV (51%) in RPBE. RPBE has no dispersion term, so can put a state that dispersion binds, as it does a large adsorbed molecule, far too high. The methods' agreement is therefore also counted without it."}], "members": [{"member": "Cl (monomer)", "r²SCAN+rVV10": 0.74, "CCSD(T) on a cluster": 0.78, "HSE06-D3(BJ)": 0.65, "rev-vdW-DF2": 0.59, "RPBE": 0.69, "ωB97M-V": 0.72}, {"member": "Me (monomer)", "r²SCAN+rVV10": 0.17, "HSE06-D3(BJ)": 0.13, "rev-vdW-DF2": 0.12, "RPBE": 0.23, "ωB97M-V": 0.15}], "agreement": {"margin": 0.03, "all methods but CCSD(T) on a cluster and RPBE": {"on_each_member's_sign": {"agree": 2, "disagree": 0}, "on_each_pair's_order": {"agree": 1, "disagree": 0}}, "all methods": {"on_each_member's_sign": {"agree": 2, "disagree": 0}, "on_each_pair's_order": {"agree": 1, "disagree": 0}}, "HSE06-D3(BJ) against r²SCAN+rVV10": {"on_each_member's_sign": {"agree": 2, "disagree": 0}, "on_each_pair's_order": {"agree": 1, "disagree": 0}, "mean_difference": -0.065, "mean_absolute_difference_as_percent_of_the_mean_size": 14.3, "mean_absolute_difference_in_changes_between_members_as_percent_of_their_mean_size": 8.8}, "rev-vdW-DF2 against r²SCAN+rVV10": {"on_each_member's_sign": {"agree": 2, "disagree": 0}, "on_each_pair's_order": {"agree": 1, "disagree": 0}, "mean_difference": -0.1, "mean_absolute_difference_as_percent_of_the_mean_size": 22.0, "mean_absolute_difference_in_changes_between_members_as_percent_of_their_mean_size": 17.5}, "ωB97M-V against r²SCAN+rVV10": {"on_each_member's_sign": {"agree": 2, "disagree": 0}, "on_each_pair's_order": {"agree": 1, "disagree": 0}, "mean_difference": -0.02, "mean_absolute_difference_as_percent_of_the_mean_size": 4.4, "mean_absolute_difference_in_changes_between_members_as_percent_of_their_mean_size": 0.0}, "RPBE against r²SCAN+rVV10": {"on_each_member's_sign": {"agree": 2, "disagree": 0}, "on_each_pair's_order": {"agree": 1, "disagree": 0}, "mean_difference": 0.005, "mean_absolute_difference_as_percent_of_the_mean_size": 12.1, "mean_absolute_difference_in_changes_between_members_as_percent_of_their_mean_size": 19.3}}}]}